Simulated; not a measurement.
{"formula": "Ca2YAu", "space_group": "P4mm", "property": "magnetic ground state among collinear orders", "method": {"name": "r²SCAN", "program": "dft", "known_error": "On metals with no moment on V to Ni or in an f shell in our tests, it told rightly whether a magnet has a net moment or is an antiferromagnet in 4 of 7, gave moments to 7 of 18 that have no magnetic order, and made weak magnets' moments several times too large. Its competing phases and elements may have used any of our builds. Put on one zero, their energies agreed within 0.13 meV per atom in nine of ten, but about one magnetic run in fifty ended in another state."}, "notes": ["The moments are spins alone, and a site's is that within a sphere whose radius is about 0.4 of its atom's shortest bond.", "A label such as Ca1 counts that element's sites, in the structure's order.", "The values with spin–orbit coupling rest on a further run, with no atom moved and the spins started along c. All the others leave it out.", "The polarisation is averaged over about 0.1 eV."], "caution": "Some of these results are doubtful; see the notes after them.", "values": {"magnetic_order": "ferromagnetic", "kind_of_order_is_decided_in_this_method": false, "net_moment_μB_per_formula_unit": 0.41, "magnetisation_T": 0.038, "site_moments_μB": {"Ca1": 0.04, "Ca2": 0.06, "Y": 0.05}, "spin_polarisation_at_fermi_level_percent": 41, "with_spin_orbit": {"net_spin_moment_μB_per_formula_unit": 0.42}, "without_it_on_the_same_k_points": {"net_spin_moment_μB_per_formula_unit": 0.44}, "list_of_orders": [{"order": "parallel spins", "energy_meV_per_magnetic_atom": 0}, {"order": "no moments", "energy_meV_per_magnetic_atom": 19.0}]}, "structure": {"cell": {"a": 3.668, "c": 9.498}, "sites": [["Ca", "1a", 0, 0, 0], ["Ca", "1b", 0.5, 0.5, 0.3337], ["Y", "1a", 0, 0, 0.6402], ["Au", "1b", 0.5, 0.5, 0.7969]], "relaxed_in": "r²SCAN", "starting_structure": "a calculated one from the Alexandria database"}, "ground_state": {"method": "r²SCAN", "program": "dft", "energy_above_hull_meV_per_atom": 86}, "notes_on_the_results": {"notes": ["By their coarse meshes of k-points, the list's energies can be several meV off.", "The magnetic order is undecided, since no order with opposed spins was tried. The values are for parallel spins. DFT often gives a metal weak moments that the real one lacks, so this one's may not be real.", "This is the lowest state found from two collinear starts. The list's distances and energies, per Y, are from rougher runs with fewer k-points, on the structure relaxed from parallel spins. With the two compared states relaxed and with the full k-points, the best other state lies 7.7 meV per Y higher. Most of the moment lies outside the spheres of the atoms that count as magnetic, so these energies aren't couplings between those atoms' spins."]}}